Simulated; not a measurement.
{"formula": "Zn2TeF8", "space_group": "C2/m", "property": "electric field gradients and quadrupole couplings", "method": {"name": "r²SCAN", "program": "dft", "known_error": "In our tests on 74 crystals, 83 quadrupole couplings of various elements lay typically 10% from the measured ones, and within 25% four times in five, though small ones can be far off."}, "notes": ["The gradients are for atoms at rest. Vzz is the tensor's principal value of largest size. A coupling is the size of eQVzz/h, for the isotope's tabulated quadrupole moment Q (Stone, IAEA, INDC(NDS)-0833, 2021). A site's number counts its element's sites in the structure's order.", "Spin–orbit coupling is left out, which can move the gradients at and beside Te. In our tests it moved some heavy elements' by next to nothing, and Bi's in Bi₂Se₃ by over half.", "The remaining notes are on the crystal's structure and ground state.", "The gap of a halide in r²SCAN is typically 25 to 35% too narrow, by our tests."], "values": {"sites": {"Zn": {"Vzz_1e21_V_per_m2": -2.64, "asymmetry": 0.7, "Vzz_axis": "along a (towards a neighbouring F)", "isotope": "67Zn", "quadrupole_coupling_size_MHz": 7.79, "highest_NQR_line_MHz": 2.17}, "Te": {"Vzz_1e21_V_per_m2": 5.39, "asymmetry": 0.47}, "F1": {"Vzz_1e21_V_per_m2": 14.3, "asymmetry": 0.14}, "F2": {"Vzz_1e21_V_per_m2": -8.7, "asymmetry": 0.63}, "F3": {"Vzz_1e21_V_per_m2": 13.0, "asymmetry": 0.12}}}, "structure": {"cell": {"a": 9.653, "b": 7.119, "c": 4.197, "beta": 91.54}, "sites": [["Zn", "4i", 0.3835, 0, 0.7388], ["Te", "2a", 0, 0, 0], ["F", "4i", 0.1802, 0, 0.739], ["F", "4i", 0.4073, 0, 0.2459], ["F", "8j", 0.1016, 0.215, 0.2476]], "relaxed_in": "r²SCAN", "starting_structure": "a calculated one from the Alexandria database"}, "ground_state": {"method": "r²SCAN", "program": "dft", "energy_above_hull_meV_per_atom": 130, "magnetic_order": "none"}, "run_times": {"this_property": ["r²SCAN single point with electric field gradients (11 atoms, 288 k-points): 20 s on 4 vCPUs (AMD EPYC)."]}}